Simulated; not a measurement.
{"material": "amorphous Mg₀.₆Si₀.₄O₁.₀₂N₀.₂₅ on SiGe", "family": "amorphous insulators on silicon, germanium and other cubic channels", "design": {"channel": "SiGe", "host": "Mg", "guest": "Si", "share": 0.4, "nitrogen": 0.2}, "what": "one cell of amorphous Mg₀.₆Si₀.₄O₁.₀₂N₀.₂₅", "formula": "Mg33N14O56Si22", "method": "Quenched from the melt with the learned potential PET-MAD, which also gave the vibrations, and relaxed with its cell in r²SCAN (our DFT code). The gap with vibrations is from one snapshot, so its difference from the gap at rest is noisy. A gap is at Γ. It passes over one filled level for every 20 anions, and up to as many empty ones that are spread over fewer than ten atoms. The optical permittivity is from r²SCAN in VASP.", "check_against_measurements": {"summary": "This method failed its check, against internal photoemission from one group on 12 channels and photoemission from seven groups on silicon. Between channels, a change in the insulator's conduction edge over the channel's valence edge was 0.68 eV off (root mean square), where 0.5 was allowed and predicting no change gives 0.70. A change of insulator was 0.69 eV off for electrons, against 0.64, and 0.87 for holes, against 0.92. Without silica, both were about twice as far off as predicting no change. Against internal photoemission, the conduction edges of insulators other than silica lay 0.5 eV too low on silicon, on average, and 0.5 eV too high on germanium. Barriers for holes were 0.7 eV too high on average, and Al₂O₃'s and HfO₂'s on silicon 0.9 to 2.3 eV too high. Nine of the alloy channels weren't compared, SiGe among them. The channel's gap, which the barrier for electrons subtracts, is unchecked, as are the density, the permittivity and the bonds.", "properties": {}}, "caveats": ["By our own rule, a cell is partly crystallised if its cations' strongest Bragg peak is over half a perfect crystal's. Glassy ones have 0.15 to 0.4 of it, and some lie between.", "The hybrid's gaps of these glasses can miss those of real films by about 2 eV either way. Silica's is 9.9 eV against a measured 8.9 (Afanas'ev and Stesmans, 2000)."], "quench_ps": 13.8, "partly_crystallised": false, "density_g_cm3": 2.805, "optical_permittivity_zz": 2.804, "gap_ev": {"r2scan": 3.759, "hse06": 4.694, "dielectric_dependent_pbe0": 6.373, "dielectric_dependent_pbe0_with_vibrations": 5.714}, "cations": {"Mg": {"anions_around": 4.576, "median_bond_angstrom": 2.053}, "Si": {"anions_around": 4.045, "median_bond_angstrom": 1.662}}, "largest_force_left_ev_angstrom": 0.042, "structure_from_learned_potential": {"lattice_angstrom": [[11.44, 0.0, 0.0], [0.0, 11.44, 0.0], [0.0, 0.0, 11.44]], "sites_fractional": [["Si", 0.8858, 0.5302, 0.8912], ["O", 0.2653, 0.8556, 0.5367], ["Si", 0.4694, 0.012, 0.9834], ["O", 0.6055, 0.3077, 0.1168], ["Mg", 0.9988, 0.3871, 0.651], ["O", 0.1815, 0.0676, 0.1924], ["O", 0.0704, 0.3075, 0.7854], ["Mg", 0.4568, 0.4339, 0.8869], ["Mg", 0.5426, 0.2344, 0.3754], ["O", 0.0257, 0.4633, 0.4844], ["O", 0.7769, 0.8522, 0.8118], ["O", 0.5655, 0.9482, 0.5237], ["Si", 0.7284, 0.3343, 0.8065], ["Mg", 0.8616, 0.6893, 0.4656], ["O", 0.1505, 0.3298, 0.0699], ["Mg", 0.4598, 0.2332, 0.1146], ["O", 0.2602, 0.6936, 0.9852], ["Si", 0.0198, 0.7679, 0.2817], ["O", 0.4465, 0.6033, 0.8062], ["Mg", 0.3278, 0.8392, 0.955], ["O", 0.1509, 0.6498, 0.6803], ["O", 0.9266, 0.7053, 0.6272], ["O", 0.4853, 0.122, 0.8882], ["Mg", 0.4177, 0.5087, 0.4466], ["N", 0.7708, 0.4363, 0.9058], ["O", 0.1257, 0.9539, 0.67], ["Mg", 0.7618, 0.7284, 0.6913], ["Si", 0.5955, 0.1747, 0.8135], ["N", 0.5029, 0.7506, 0.6269], ["O", 0.3837, 0.2001, 0.2707], ["O", 0.0742, 0.785, 0.4138], ["Mg", 0.8714, 0.1772, 0.6405], ["Mg", 0.7145, 0.474, 0.578], ["O", 0.9226, 0.2855, 0.3742], ["O", 0.0068, 0.463, 0.2546], ["O", 0.8849, 0.7326, 0.3023], ["Mg", 0.9822, 0.3844, 0.096], ["Mg", 0.3116, 0.1155, 0.8315], ["O", 0.192, 0.3997, 0.6078], ["N", 0.1695, 0.299, 0.3924], ["Mg", 0.8229, 0.1844, 0.0277], ["O", 0.3253, 0.0085, 0.9917], ["Si", 0.258, 0.9008, 0.6737], ["Si", 0.0181, 0.6684, 0.7304], ["N", 0.7326, 0.1905, 0.8675], ["Si", 0.0254, 0.192, 0.8483], ["Si", 0.2634, 0.4041, 0.0304], ["N", 0.6584, 0.5815, 0.6995], ["Si", 0.8732, 0.7963, 0.9113], ["O", 0.4152, 0.937, 0.3177], ["Mg", 0.2012, 0.2096, 0.6069], ["O", 0.7647, 0.0868, 0.5388], ["Mg", 0.4828, 0.8814, 0.746], ["Mg", 0.1948, 0.6929, 0.509], ["Si", 0.3067, 0.2362, 0.3874], ["O", 0.3218, 0.2475, 0.7246], ["O", 0.6695, 0.3524, 0.3252], ["O", 0.4405, 0.7605, 0.1674], ["O", 0.2639, 0.4711, 0.8993], ["N", 0.0226, 0.0715, 0.3825], ["O", 0.3589, 0.0015, 0.6877], ["Mg", 0.2214, 0.3771, 0.7699], ["Mg", 0.4018, 0.624, 0.0769], ["O", 0.499, 0.8911, 0.9165], ["O", 0.2909, 0.4988, 0.133], ["O", 0.9706, 0.2353, 0.9708], ["Mg", 0.3874, 0.9766, 0.4823], ["Si", 0.0421, 0.215, 0.431], ["O", 0.017, 0.8991, 0.2189], ["N", 0.8164, 0.5077, 0.4219], ["O", 0.401, 0.3287, 0.4466], ["Si", 0.628, 0.0692, 0.5735], ["Si", 0.7043, 0.2705, 0.2113], ["O", 0.9651, 0.0987, 0.1498], ["Mg", 0.795, 0.0179, 0.8526], ["Mg", 0.2763, 0.6432, 0.8186], ["Mg", 0.6449, 0.591, 0.8733], ["N", 0.0134, 0.7545, 0.8543], ["O", 0.5497, 0.1784, 0.5338], ["O", 0.5287, 0.7576, 0.3889], ["O", 0.1381, 0.1072, 0.8851], ["Si", 0.5141, 0.6075, 0.678], ["O", 0.8056, 0.3408, 0.68], ["N", 0.6855, 0.1352, 0.2711], ["Mg", 0.1694, 0.543, 0.2487], ["Mg", 0.8302, 0.1165, 0.3791], ["O", 0.613, 0.0602, 0.7179], ["Mg", 0.0445, 0.9497, 0.8192], ["Si", 0.6907, 0.4989, 0.3411], ["O", 0.2896, 0.1215, 0.4724], ["N", 0.5119, 0.0592, 0.1134], ["O", 0.7451, 0.0341, 0.0665], ["Si", 0.9361, 0.4341, 0.3728], ["O", 0.927, 0.9417, 0.9378], ["N", 0.2428, 0.5472, 0.4144], ["O", 0.7235, 0.7742, 0.525], ["O", 0.4446, 0.4977, 0.6133], ["N", 0.5749, 0.3182, 0.773], ["O", 0.8213, 0.3142, 0.1454], ["O", 0.5886, 0.5225, 0.4334], ["O", 0.0946, 0.6883, 0.193], ["Mg", 0.7503, 0.7348, 0.1919], ["Mg", 0.1141, 0.1613, 0.0572], ["Mg", 0.0892, 0.673, 0.0158], ["O", 0.3729, 0.3168, 0.0019], ["Mg", 0.4536, 0.3171, 0.6277], ["N", 0.6434, 0.8828, 0.226], ["O", 0.9392, 0.1022, 0.7769], ["O", 0.2925, 0.8184, 0.7834], ["O", 0.9781, 0.5289, 0.9987], ["N", 0.0257, 0.2175, 0.5734], ["O", 0.8101, 0.6543, 0.8834], ["O", 0.8453, 0.7809, 0.0546], ["Mg", 0.8883, 0.9428, 0.0989], ["Mg", 0.348, 0.0343, 0.1996], ["O", 0.9663, 0.5304, 0.7667], ["Si", 0.5062, 0.8351, 0.2674], ["Mg", 0.6743, 0.4582, 0.071], ["Si", 0.6463, 0.0207, 0.1717], ["Mg", 0.0989, 0.9404, 0.4944], ["Si", 0.585, 0.7966, 0.5138], ["Si", 0.0531, 0.0373, 0.242], ["Si", 0.1706, 0.4344, 0.4729], ["O", 0.6966, 0.5617, 0.2139], ["O", 0.5418, 0.5368, 0.0014]]}, "structure_after_r2scan": {"lattice_angstrom": [[11.232, -0.143, 0.378], [-0.143, 11.368, -0.191], [0.378, -0.191, 11.662]], "sites_fractional": [["Si", 0.8857, 0.5169, 0.9018], ["O", 0.2648, 0.8481, 0.5301], ["Si", 0.4504, 0.0214, 0.9774], ["O", 0.6226, 0.3171, 0.1058], ["Mg", 0.995, 0.3777, 0.6598], ["O", 0.1726, 0.0866, 0.1853], ["O", 0.056, 0.3012, 0.7985], ["Mg", 0.4745, 0.4296, 0.8798], ["Mg", 0.5457, 0.2357, 0.3762], ["O", 0.0229, 0.459, 0.4915], ["O", 0.7573, 0.8271, 0.8422], ["O", 0.5717, 0.9491, 0.5043], ["Si", 0.7292, 0.333, 0.7948], ["Mg", 0.8828, 0.6948, 0.4662], ["O", 0.1599, 0.3216, 0.0465], ["Mg", 0.4651, 0.2461, 0.1184], ["O", 0.2481, 0.7008, 0.9829], ["Si", 0.0287, 0.7638, 0.2861], ["O", 0.4546, 0.6681, 0.8041], ["Mg", 0.2917, 0.8554, 0.9455], ["O", 0.1522, 0.6459, 0.6825], ["O", 0.9293, 0.6999, 0.6346], ["O", 0.4815, 0.1215, 0.8782], ["Mg", 0.4203, 0.5138, 0.4698], ["N", 0.7817, 0.4068, 0.9114], ["O", 0.112, 0.9411, 0.663], ["Mg", 0.7649, 0.7425, 0.6857], ["Si", 0.5933, 0.17, 0.7946], ["N", 0.5054, 0.7478, 0.6024], ["O", 0.3892, 0.2108, 0.2763], ["O", 0.0632, 0.7628, 0.4236], ["Mg", 0.865, 0.1594, 0.6474], ["Mg", 0.7288, 0.4828, 0.5824], ["O", 0.9262, 0.2748, 0.3852], ["O", 0.0241, 0.4446, 0.2616], ["O", 0.8854, 0.7541, 0.3059], ["Mg", 0.9964, 0.3759, 0.1024], ["Mg", 0.315, 0.1104, 0.8105], ["O", 0.184, 0.4021, 0.6165], ["N", 0.1726, 0.2965, 0.4043], ["Mg", 0.7971, 0.236, 0.996], ["O", 0.303, 0.0273, 0.9823], ["Si", 0.2477, 0.8974, 0.6643], ["Si", 0.0152, 0.6618, 0.7346], ["N", 0.7333, 0.1843, 0.8362], ["Si", 0.02, 0.1754, 0.8505], ["Si", 0.2749, 0.4061, 0.0213], ["N", 0.6626, 0.5929, 0.7072], ["Si", 0.8692, 0.7838, 0.9284], ["O", 0.4219, 0.9389, 0.3178], ["Mg", 0.1976, 0.2024, 0.6105], ["O", 0.7698, 0.0878, 0.5215], ["Mg", 0.4598, 0.8462, 0.7496], ["Mg", 0.1903, 0.6861, 0.513], ["Si", 0.3114, 0.2413, 0.3976], ["O", 0.3177, 0.2481, 0.7201], ["O", 0.6638, 0.3619, 0.3208], ["O", 0.4482, 0.7534, 0.1746], ["O", 0.285, 0.4709, 0.8921], ["N", 0.0416, 0.0632, 0.3954], ["O", 0.3538, 0.9974, 0.6739], ["Mg", 0.2139, 0.3757, 0.7736], ["Mg", 0.393, 0.6396, 0.0658], ["O", 0.4724, 0.8942, 0.9148], ["O", 0.2887, 0.5041, 0.1233], ["O", 0.9692, 0.1958, 0.983], ["Mg", 0.3926, 0.9772, 0.4843], ["Si", 0.043, 0.2062, 0.4442], ["O", 0.0808, 0.8872, 0.2341], ["N", 0.8236, 0.5092, 0.4168], ["O", 0.4064, 0.3337, 0.4583], ["Si", 0.63, 0.0704, 0.5591], ["Si", 0.7078, 0.28, 0.2072], ["O", 0.9275, 0.0535, 0.2082], ["Mg", 0.7884, 0.0137, 0.8769], ["Mg", 0.274, 0.6456, 0.8172], ["Mg", 0.6308, 0.653, 0.8762], ["N", 0.0069, 0.748, 0.857], ["O", 0.5524, 0.1803, 0.5286], ["O", 0.57, 0.7662, 0.3662], ["O", 0.1401, 0.0958, 0.8625], ["Si", 0.5209, 0.6212, 0.6777], ["O", 0.8085, 0.3497, 0.6708], ["N", 0.6701, 0.1459, 0.2601], ["Mg", 0.1808, 0.5369, 0.2589], ["Mg", 0.8309, 0.1119, 0.3514], ["O", 0.6044, 0.0578, 0.6987], ["Mg", 0.0344, 0.9371, 0.8168], ["Si", 0.6946, 0.5057, 0.3456], ["O", 0.298, 0.1219, 0.4723], ["N", 0.4942, 0.0659, 0.1052], ["O", 0.7329, 0.0636, 0.0442], ["Si", 0.9432, 0.4237, 0.3783], ["O", 0.9167, 0.9322, 0.9456], ["N", 0.2499, 0.5426, 0.4219], ["O", 0.7388, 0.785, 0.5246], ["O", 0.4409, 0.5032, 0.6391], ["N", 0.5757, 0.3167, 0.7655], ["O", 0.8373, 0.3115, 0.1518], ["O", 0.5941, 0.5335, 0.4465], ["O", 0.093, 0.668, 0.2013], ["Mg", 0.7502, 0.7394, 0.2085], ["Mg", 0.1476, 0.146, 0.0337], ["Mg", 0.0767, 0.6667, 0.0304], ["O", 0.3917, 0.3247, 0.0018], ["Mg", 0.4566, 0.3176, 0.6282], ["N", 0.6497, 0.8999, 0.1974], ["O", 0.9352, 0.0828, 0.7788], ["O", 0.2737, 0.8249, 0.778], ["O", 0.9813, 0.5154, 0.0008], ["N", 0.0233, 0.2119, 0.5843], ["O", 0.8031, 0.6352, 0.9194], ["O", 0.8569, 0.775, 0.0717], ["Mg", 0.8506, 0.9494, 0.1025], ["Mg", 0.3418, 0.0435, 0.2197], ["O", 0.9625, 0.5258, 0.7728], ["Si", 0.5171, 0.841, 0.2588], ["Mg", 0.668, 0.4836, 0.0638], ["Si", 0.6338, 0.039, 0.1541], ["Mg", 0.0943, 0.9295, 0.4931], ["Si", 0.6001, 0.8012, 0.4988], ["Si", 0.0566, 0.0274, 0.2545], ["Si", 0.1704, 0.4322, 0.4831], ["O", 0.6978, 0.5663, 0.2203], ["O", 0.5395, 0.5528, 0.987]]}, "run_times": ["r²SCAN and HSE06 on the channel's crystal in our DFT code (8 atoms): 40 s on 16 vCPUs (AMD EPYC).", "melt, quench and vibrations of the glass with PET-MAD, 6 runs (125 atoms): 2,626 to 3,524 s each on 4 vCPUs (AMD EPYC).", "r²SCAN relaxation of the glass in our DFT code, 6 runs (125 atoms): 134 to 455 s each on 16 vCPUs (AMD EPYC, Intel Xeon).", "levels of the glass in our DFT code, once with HSE06 and twice with dielectric-dependent PBE0, 6 runs (125 atoms): 234 to 472 s each on 16 vCPUs (AMD EPYC, Intel Xeon).", "melt and quench of the insulator on the channel with PET-MAD, 10 runs (250 atoms): 728 to 2,242 s each on 16 vCPUs (AMD EPYC, Intel Xeon).", "r²SCAN relaxation of the stack in our DFT code, 10 runs (250 atoms): 148 to 385 s each on 16 vCPUs (AMD EPYC, Intel Xeon)."]}